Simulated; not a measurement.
{"formula": "Sr3CuNb2O9", "space_group": "C2/m", "property": "electric field gradients and quadrupole couplings", "method": {"name": "r²SCAN+U (U = 3 eV on Cu)", "program": "dft", "known_error": "In our tests on 74 crystals, none a known magnet or with a U, 83 quadrupole couplings lay typically 10% from the measured ones, but small ones can be far off, and in four salts with nearly degenerate d orbitals Fe's Mössbauer splittings were mostly 1.6 to 3 times too large."}, "notes": ["The gradients are for atoms at rest. Vzz is the tensor's principal value of largest size. A coupling is the size of eQVzz/h, for the isotope's tabulated quadrupole moment Q (Stone, IAEA, INDC(NDS)-0833, 2021). A site's number counts its element's sites in the structure's order.", "The gradients are those of the magnetic state, whose order, uneven filling of the orbitals or slight distortion can give a site a gradient or an asymmetry that the structure's symmetry forbids. Where it makes a site's atoms differ, the largest is given. An NQR line leaves out the hyperfine field of that order, which would split it.", "The remaining notes are on the crystal's structure and ground state.", "In our tests on ten oxides and oxychlorides of divalent Cu, the gap in r²SCAN with a U missed measured ones by 0.4 eV on average, and was from 1.0 too narrow to 0.4 too wide.", "r²SCAN+U can choose the wrong magnetic order, or give one to a crystal that really has none."], "caution": "Some of these results are doubtful; see the notes after them.", "values": {"sites": {"Sr1": {"Vzz_1e21_V_per_m2": 5.03, "asymmetry": 0.48, "isotope": "87Sr", "quadrupole_coupling_size_MHz": 37.1, "highest_NQR_line_MHz": 6.06}, "Sr2": {"Vzz_1e21_V_per_m2": -3.39, "asymmetry": 0.6, "isotope": "87Sr", "quadrupole_coupling_size_MHz": 25.0, "highest_NQR_line_MHz": 4.05}, "Cu": {"Vzz_1e21_V_per_m2": -20.0, "asymmetry": 0.03, "Vzz_axis": "at 90° to its shortest bond (to O)", "isotope": "63Cu", "quadrupole_coupling_size_MHz": 106, "highest_NQR_line_MHz": 53.1}, "Nb": {"Vzz_1e21_V_per_m2": -1.64, "asymmetry": 0.39, "isotope": "93Nb", "quadrupole_coupling_size_MHz": 12.7, "highest_NQR_line_MHz": 2.09}, "O1": {"Vzz_1e21_V_per_m2": 1.14, "asymmetry": 0.16, "isotope": "17O", "quadrupole_coupling_size_MHz": 0.706, "highest_NQR_line_MHz": 0.211}, "O2": {"Vzz_1e21_V_per_m2": -1.44, "asymmetry": 0.85, "isotope": "17O", "quadrupole_coupling_size_MHz": 0.894, "highest_NQR_line_MHz": 0.242}, "O3": {"Vzz_1e21_V_per_m2": -1.64, "asymmetry": 0.19, "isotope": "17O", "quadrupole_coupling_size_MHz": 1.02, "highest_NQR_line_MHz": 0.302}, "O4": {"Vzz_1e21_V_per_m2": 2.87, "asymmetry": 0.27, "isotope": "17O", "quadrupole_coupling_size_MHz": 1.77, "highest_NQR_line_MHz": 0.525}}}, "structure": {"cell": {"a": 10.012, "b": 5.56, "c": 6.984, "beta": 93.34}, "sites": [["Sr", "2a", 0, 0, 0], ["Sr", "4i", 0.332, 0, 0.6707], ["Cu", "2c", 0, 0, 0.5], ["Nb", "4i", 0.3419, 0, 0.1803], ["O", "2b", 0, 0.5, 0], ["O", "4e", 0.25, 0.25, 0], ["O", "4i", 0.1974, 0, 0.3429], ["O", "8j", 0.0645, 0.247, 0.6826]], "relaxed_in": "r²SCAN+U (U = 3 eV on Cu)", "starting_structure": "a calculated one from the Materials Project"}, "ground_state": {"method": "r²SCAN+U", "program": "dft", "energy_above_hull_meV_per_atom": 8, "magnetic_order": "antiferromagnetic"}, "notes_on_the_results": {"notes": ["By Löwdin's projections, Cu's d orbitals hold 9.23 electrons, and dxy + dx²−y² − (dxz + dyz)/2 − dz² is −0.69, with z along the axis of Vzz. These counts move charge from anions to cations, so they compare only between sites with like neighbours, and to about 0.03 electron. A positive imbalance makes Vzz more positive, but uneven p orbitals, which aren't counted, often outweigh it.", "Where the asymmetry is near 1, Vzz's sign and axis say little.", "The remaining notes are on the crystal's structure and ground state.", "The electrons with a U may settle in several states, and this is the lowest that a search found in this cell."]}, "run_times": {"this_property": ["r²SCAN+U single point with electric field gradients (30 atoms, 120 k-points, spin-polarised): 93 s on 16 vCPUs (AMD EPYC).", "r²SCAN+U single point (30 atoms, 120 k-points, spin-polarised): 1.8 min on 16 vCPUs (AMD EPYC).", "Together these used 54 vCPU-minutes."]}}